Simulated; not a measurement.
{"material": "amorphous AlErO₃ on monolayer MoTe₂", "family": "amorphous insulators on monolayer channels", "design": {"channel": "MoTe2", "host": "Al", "guest": "Er", "share": 0.5, "nitrogen": 0}, "what": "one periodic stack of amorphous AlErO₃ and monolayer MoTe₂, with two interfaces", "formula": "Al30Er30Mo12H8O94Te24", "method": "A stack is periodic, with one perfect trigonal prismatic sheet of 12 formula units between the two faces of a film of the insulator. The film was melted and quenched alone by the learned potential PET-MAD, with every mass set to 25 u, and four hydrogens on each face, which extra anions balance (two H₂O in an oxide). Restraints kept it within 21 Å, the anions apart, and each hydrogen on an anion near its face. That potential, with D3's dispersion, laid the sheet on the film and set the stack's height. Then r²SCAN+rVV10 relaxed its atoms for up to about eight steps at Γ, and r²SCAN at one other k-point lined up the sheet and the film's middle by the potentials at their atoms. The insulator's edges are medians over 6 cells of the glass alone, which PET-MAD quenched and r²SCAN relaxed. They are from PBE0 with 1/ε∞ of exact exchange, in one snapshot of PET-MAD's zero-point and 300 K vibrations. The sheet is cut from the 2H crystal, as r²SCAN+rVV10 relaxes that. Its edges are the free sheet's in HSE06, each moved as spin–orbit coupling moves r²SCAN's. The code is our DFT code, but for the crystal, the spin–orbit shifts and the glass's ε∞, which are VASP's.", "check_against_measurements": {"summary": "This method failed its check, against 20 barriers for holes by photoemission on MoS₂ and WS₂ of one or more layers. A change of insulator was 1.31 eV off (root mean square), where 0.5 was allowed and predicting no change gives 1.28. The values were 1.0 eV off, and the worst, one each of TiO₂ and ZnO, 2.5 eV. Three changes of channel on silica were 0.95 eV off, against 0.57. Six conduction edges by internal photoemission were from 0.4 eV too low to 1.4 eV too high. These figures are from before hydrogen was tethered to the anions in the melt. The channel's gap, which the barrier for electrons subtracts, is unchecked, as are the density, the permittivity and the bonds.", "properties": {}}, "known_limit": "Where our DFT code holds a lanthanide's 4f shell in the core, it uses pslibrary's PAW files with an added f projector. That projector was set by agreement with VASP, so a repeat in VASP isn't wholly independent.", "caveats": ["The barriers rest on the dipoles of the film's faces, which the potential and the assumed amount of hydrogen set, and the standard errors leave that out. The potential feels no long-range field, and nothing keeps a film unpolarised. So a stack's barriers are for the film's middle, between faces whose own can differ by 2 eV. An insulator that is grown on a sheet may meet it quite differently, and its screening of the sheet's gap isn't included.", "A stack has a gap if r²SCAN gives it over 0.3 eV at its one k-point. The others are averaged in, and the mean is unsound if they are the majority.", "The learned potential treated Er as Y. DFT has Er with its 4f shell in the core, so the edges leave out any 4f levels.", "By our own rule, a cell is partly crystallised if its cations' strongest Bragg peak is over half a perfect crystal's. Glassy ones have 0.15 to 0.4 of it, and some lie between.", "The hybrid's gaps of these glasses can miss those of real films by about 2 eV either way. Silica's is 9.9 eV against a measured 8.9 (Afanas'ev and Stesmans, 2000).", "The quick quench leaves defects in some films, such as molecules of water, or silicon with under four anions."], "this_stack": {"electron_barrier_ev": 2.224, "hole_barrier_ev": 2.786, "r2scan_gap_at_one_k_point_ev": 1.521}, "mean_of_all_stacks": {"electron_barrier_ev": 2.323, "hole_barrier_ev": 2.687, "percent_with_a_gap": 100.0}, "partly_crystallised": false, "strongest_bragg_peak_of_the_cations": 0.232, "closest_pair_across_without_hydrogen": {"atoms": "Te–O", "angstrom": 3.16}, "hydrogens_on_no_anion": 0, "quench_ps": 14.4, "structure_from_learned_potential": {"lattice_angstrom": [[12.271, 0.0, 0.0], [-6.135, 10.627, 0.0], [0.0, 0.0, 24.816]], "sites_fractional": [["Mo", 0.1938, 0.7134, 0.0797], ["Te", 0.8622, 0.3809, 0.0064], ["Te", 0.8629, 0.3802, 0.1523], ["Mo", 0.362, 0.0481, 0.0794], ["Te", 0.0281, 0.7136, 0.0071], ["Te", 0.0272, 0.7142, 0.152], ["Mo", 0.1933, 0.2133, 0.0802], ["Te", 0.8608, 0.8798, 0.008], ["Te", 0.8623, 0.882, 0.1538], ["Mo", 0.3629, 0.549, 0.0798], ["Te", 0.0278, 0.2125, 0.0068], ["Te", 0.028, 0.2152, 0.1527], ["Mo", 0.5288, 0.8804, 0.0796], ["Te", 0.1956, 0.5478, 0.0075], ["Te", 0.1939, 0.5448, 0.1511], ["Mo", 0.5294, 0.381, 0.0806], ["Te", 0.1941, 0.0468, 0.0075], ["Te", 0.1955, 0.0474, 0.1526], ["Mo", 0.696, 0.7149, 0.0814], ["Te", 0.3608, 0.3802, 0.0092], ["Te", 0.3616, 0.382, 0.1514], ["Mo", 0.8624, 0.0477, 0.0803], ["Te", 0.5304, 0.7139, 0.0075], ["Te", 0.5278, 0.7149, 0.1523], ["Mo", 0.6964, 0.2154, 0.0798], ["Te", 0.3612, 0.8792, 0.0076], ["Te", 0.3622, 0.8813, 0.1512], ["Mo", 0.8639, 0.5467, 0.0801], ["Te", 0.5299, 0.2158, 0.0079], ["Te", 0.5288, 0.2135, 0.1522], ["Mo", 0.0276, 0.8806, 0.0803], ["Te", 0.6977, 0.5488, 0.0099], ["Te", 0.6966, 0.5462, 0.1534], ["Mo", 0.0274, 0.3792, 0.0792], ["Te", 0.6957, 0.0475, 0.0077], ["Te", 0.695, 0.0482, 0.1521], ["Al", 0.6454, 0.59, 0.3812], ["Al", 0.4881, 0.1581, 0.7732], ["O", 0.7607, 0.7524, 0.8514], ["O", 0.3067, 0.441, 0.6234], ["O", 0.0613, 0.6215, 0.4913], ["O", 0.0526, 0.2918, 0.6399], ["O", 0.5854, 0.1956, 0.3913], ["Er", 0.0164, 0.5394, 0.8355], ["O", 0.6248, 0.9534, 0.7241], ["O", 0.0631, 0.9294, 0.7466], ["Al", 0.104, 0.8315, 0.7853], ["O", 0.4946, 0.7339, 0.6545], ["O", 0.8423, 0.9571, 0.7789], ["Er", 0.7318, 0.5127, 0.6053], ["Er", 0.8069, 0.9856, 0.6903], ["O", 0.6129, 0.2872, 0.7315], ["Al", 0.0071, 0.0324, 0.7734], ["Er", 0.8868, 0.6191, 0.4666], ["Al", 0.8031, 0.3223, 0.5193], ["O", 0.7526, 0.2603, 0.2864], ["O", 0.3403, 0.2576, 0.2759], ["Al", 0.0522, 0.3005, 0.3141], ["O", 0.4961, 0.5806, 0.3929], ["O", 0.4042, 0.4549, 0.7916], ["O", 0.9035, 0.6672, 0.5683], ["Er", 0.2105, 0.8282, 0.483], ["O", 0.7377, 0.1625, 0.8093], ["Al", 0.3734, 0.8679, 0.3597], ["O", 0.593, 0.4448, 0.3485], ["Er", 0.7457, 0.5863, 0.8777], ["Er", 0.255, 0.1144, 0.8698], ["O", 0.0487, 0.7742, 0.4123], ["Er", 0.3885, 0.4195, 0.3335], ["O", 0.5911, 0.3073, 0.6207], ["O", 0.8391, 0.8116, 0.6902], ["O", 0.5276, 0.0637, 0.6288], ["O", 0.2007, 0.3537, 0.7239], ["O", 0.9208, 0.569, 0.2839], ["O", 0.0142, 0.3264, 0.78], ["O", 0.112, 0.1305, 0.8207], ["O", 0.5779, 0.909, 0.5463], ["O", 0.6374, 0.458, 0.8116], ["Al", 0.0298, 0.2709, 0.7137], ["O", 0.3135, 0.3089, 0.877], ["O", 0.9896, 0.9801, 0.384], ["O", 0.2936, 0.2227, 0.3833], ["O", 0.1632, 0.1588, 0.5608], ["Er", 0.0576, 0.4784, 0.6244], ["Er", 0.3776, 0.0976, 0.4029], ["O", 0.9355, 0.3546, 0.4764], ["Er", 0.8156, 0.945, 0.4356], ["O", 0.605, 0.5894, 0.6558], ["O", 0.0423, 0.1556, 0.2945], ["Al", 0.3806, 0.0069, 0.6612], ["O", 0.8763, 0.3177, 0.5786], ["Al", 0.8544, 0.2768, 0.7726], ["Al", 0.0385, 0.9071, 0.4308], ["Al", 0.4981, 0.2686, 0.6805], ["Al", 0.0931, 0.4972, 0.4868], ["Al", 0.4658, 0.3847, 0.8355], ["O", 0.6089, 0.8219, 0.4429], ["Er", 0.6234, 0.3568, 0.4459], ["O", 0.0396, 0.2028, 0.4682], ["O", 0.1689, 0.9105, 0.8457], ["O", 0.9359, 0.2565, 0.3651], ["O", 0.5989, 0.8758, 0.826], ["O", 0.2776, 0.9325, 0.3392], ["O", 0.8556, 0.4234, 0.7703], ["Al", 0.7108, 0.6698, 0.7094], ["Er", 0.4737, 0.1408, 0.5554], ["O", 0.6239, 0.7257, 0.7483], ["Al", 0.7088, 0.8278, 0.8104], ["O", 0.5312, 0.9452, 0.3418], ["O", 0.2096, 0.5308, 0.4413], ["O", 0.3806, 0.9173, 0.4286], ["O", 0.3836, 0.9388, 0.5325], ["O", 0.7529, 0.9608, 0.3463], ["O", 0.6724, 0.5674, 0.4492], ["Al", 0.3055, 0.4837, 0.5571], ["O", 0.191, 0.007, 0.4564], ["O", 0.1182, 0.434, 0.8728], ["Al", 0.9971, 0.8657, 0.6831], ["Er", 0.5655, 0.9846, 0.4712], ["Al", 0.2524, 0.7278, 0.7187], ["O", 0.0263, 0.7443, 0.6651], ["Al", 0.5791, 0.6875, 0.6078], ["O", 0.8537, 0.2168, 0.707], ["O", 0.1436, 0.4458, 0.5457], ["O", 0.3576, 0.4255, 0.5037], ["O", 0.4354, 0.6454, 0.5579], ["Al", 0.934, 0.2366, 0.4338], ["O", 0.387, 0.0437, 0.9014], ["O", 0.7562, 0.437, 0.5193], ["O", 0.4055, 0.334, 0.6852], ["O", 0.8958, 0.5483, 0.8881], ["Er", 0.171, 0.0971, 0.3138], ["Er", 0.1981, 0.3426, 0.8182], ["O", 0.6513, 0.1869, 0.5111], ["O", 0.3047, 0.0692, 0.6158], ["O", 0.7429, 0.7351, 0.3509], ["O", 0.4899, 0.0259, 0.7965], ["O", 0.4282, 0.2229, 0.8178], ["Al", 0.0598, 0.7313, 0.5949], ["O", 0.0125, 0.3814, 0.266], ["O", 0.7204, 0.8467, 0.6132], ["Al", 0.16, 0.0176, 0.5824], ["Er", 0.5569, 0.773, 0.3519], ["O", 0.0927, 0.577, 0.3496], ["O", 0.0155, 0.116, 0.7125], ["O", 0.1708, 0.6825, 0.2603], ["O", 0.211, 0.6842, 0.8704], ["Al", 0.0437, 0.5307, 0.2829], ["O", 0.1064, 0.5888, 0.7037], ["Er", 0.3969, 0.8036, 0.5925], ["Er", 0.5301, 0.6191, 0.4824], ["O", 0.43, 0.2178, 0.4806], ["O", 0.4015, 0.1133, 0.7117], ["O", 0.7741, 0.1039, 0.4389], ["Er", 0.8775, 0.91, 0.3084], ["O", 0.8083, 0.4687, 0.4055], ["O", 0.7965, 0.0904, 0.6149], ["Er", 0.7576, 0.4274, 0.3235], ["Er", 0.0828, 0.7607, 0.3238], ["O", 0.6639, 0.6526, 0.5547], ["Al", 0.723, 0.9632, 0.5723], ["Al", 0.7194, 0.4358, 0.761], ["Er", 0.712, 0.1195, 0.3511], ["O", 0.0284, 0.9625, 0.6261], ["Er", 0.983, 0.2047, 0.5584], ["Al", 0.956, 0.5951, 0.7092], ["O", 0.9046, 0.8302, 0.4744], ["Er", 0.24, 0.2316, 0.4725], ["Al", 0.2176, 0.5603, 0.3731], ["Al", 0.6267, 0.0118, 0.7924], ["Er", 0.2156, 0.247, 0.6528], ["O", 0.366, 0.69, 0.742], ["O", 0.2068, 0.4214, 0.3392], ["Er", 0.3977, 0.5079, 0.7094], ["O", 0.7725, 0.5654, 0.7155], ["O", 0.9898, 0.6726, 0.7758], ["O", 0.3485, 0.7138, 0.3601], ["Er", 0.7317, 0.2205, 0.6443], ["O", 0.8474, 0.9951, 0.5281], ["O", 0.0447, 0.9007, 0.2882], ["O", 0.1191, 0.8708, 0.5539], ["O", 0.1683, 0.6774, 0.5901], ["Al", 0.5232, 0.7878, 0.7228], ["O", 0.3234, 0.8465, 0.6671], ["O", 0.5435, 0.4658, 0.8986], ["Er", 0.8642, 0.8255, 0.5611], ["Er", 0.3334, 0.8796, 0.846], ["O", 0.485, 0.6081, 0.2886], ["O", 0.2379, 0.823, 0.7668], ["O", 0.8828, 0.4826, 0.6516], ["H", 0.3578, 0.2687, 0.2379], ["H", 0.191, 0.7135, 0.2241], ["H", 0.4673, 0.6185, 0.2517], ["H", 0.837, 0.2915, 0.2708], ["H", 0.2355, 0.6222, 0.8778], ["H", 0.474, 0.1078, 0.8984], ["H", 0.1325, 0.439, 0.9111], ["H", 0.4769, 0.4515, 0.9226]]}, "structure_after_r2scan": {"lattice_angstrom": [[12.271, 0.0, 0.0], [-6.135, 10.627, 0.0], [0.0, 0.0, 24.816]], "sites_fractional": [["Mo", 0.2058, 0.7413, 0.0808], ["Te", 0.8744, 0.4064, 0.007], ["Te", 0.8754, 0.4082, 0.153], ["Mo", 0.3762, 0.075, 0.0799], ["Te", 0.0416, 0.7412, 0.0065], ["Te", 0.0382, 0.7414, 0.1525], ["Mo", 0.2044, 0.2406, 0.0802], ["Te", 0.8736, 0.9083, 0.0078], ["Te", 0.8743, 0.9085, 0.1538], ["Mo", 0.3778, 0.5778, 0.0805], ["Te", 0.0394, 0.2395, 0.0067], ["Te", 0.041, 0.2412, 0.1543], ["Mo", 0.5411, 0.9064, 0.0812], ["Te", 0.2076, 0.5743, 0.0087], ["Te", 0.2073, 0.5715, 0.1515], ["Mo", 0.5409, 0.4058, 0.0798], ["Te", 0.207, 0.074, 0.008], ["Te", 0.2072, 0.0738, 0.152], ["Mo", 0.7077, 0.743, 0.0809], ["Te", 0.3724, 0.4085, 0.0092], ["Te", 0.3748, 0.4082, 0.1514], ["Mo", 0.8761, 0.0755, 0.0809], ["Te", 0.5425, 0.7428, 0.0073], ["Te", 0.5422, 0.7423, 0.1539], ["Mo", 0.7071, 0.2426, 0.0808], ["Te", 0.3745, 0.9052, 0.0087], ["Te", 0.3742, 0.9082, 0.1532], ["Mo", 0.8775, 0.5745, 0.0798], ["Te", 0.5418, 0.2409, 0.007], ["Te", 0.5405, 0.2412, 0.1534], ["Mo", 0.0389, 0.9061, 0.0802], ["Te", 0.7103, 0.5763, 0.0092], ["Te", 0.7085, 0.5733, 0.1522], ["Mo", 0.0392, 0.4037, 0.0802], ["Te", 0.7076, 0.0748, 0.0087], ["Te", 0.7084, 0.0759, 0.1532], ["Al", 0.6442, 0.5908, 0.3833], ["Al", 0.4875, 0.1482, 0.7718], ["O", 0.7603, 0.7399, 0.8481], ["O", 0.3054, 0.4295, 0.62], ["O", 0.05, 0.6197, 0.4992], ["O", 0.0522, 0.283, 0.6372], ["O", 0.5861, 0.2002, 0.393], ["Er", 0.0146, 0.5366, 0.8321], ["O", 0.6209, 0.94, 0.7224], ["O", 0.0619, 0.921, 0.7408], ["Al", 0.101, 0.8245, 0.7808], ["O", 0.4837, 0.7151, 0.6532], ["O", 0.8432, 0.9462, 0.7756], ["Er", 0.7303, 0.5022, 0.6067], ["Er", 0.8015, 0.9713, 0.6891], ["O", 0.6116, 0.2768, 0.7299], ["Al", 0.008, 0.0247, 0.7682], ["Er", 0.8794, 0.6163, 0.4698], ["Al", 0.7975, 0.3144, 0.5192], ["O", 0.7538, 0.2591, 0.2925], ["O", 0.3289, 0.2634, 0.2792], ["Al", 0.0531, 0.3026, 0.3196], ["O", 0.4952, 0.5819, 0.395], ["O", 0.4022, 0.4452, 0.7866], ["O", 0.8934, 0.6601, 0.5672], ["Er", 0.2098, 0.8229, 0.4811], ["O", 0.7347, 0.1504, 0.8058], ["Al", 0.3765, 0.8697, 0.3611], ["O", 0.5894, 0.4425, 0.3527], ["Er", 0.7407, 0.574, 0.8745], ["Er", 0.253, 0.1123, 0.864], ["O", 0.0439, 0.7689, 0.4152], ["Er", 0.387, 0.4195, 0.3391], ["O", 0.5903, 0.2985, 0.6193], ["O", 0.8365, 0.7991, 0.6863], ["O", 0.5275, 0.0579, 0.6285], ["O", 0.1983, 0.3433, 0.7202], ["O", 0.9142, 0.5662, 0.2924], ["O", 0.0109, 0.3082, 0.7777], ["O", 0.1148, 0.1279, 0.8138], ["O", 0.571, 0.8959, 0.5478], ["O", 0.6366, 0.4517, 0.8079], ["Al", 0.0263, 0.2583, 0.7106], ["O", 0.3102, 0.3044, 0.8727], ["O", 0.9864, 0.9786, 0.3887], ["O", 0.2941, 0.2193, 0.3867], ["O", 0.1646, 0.1494, 0.5601], ["Er", 0.0534, 0.4659, 0.6241], ["Er", 0.3796, 0.0966, 0.4064], ["O", 0.9326, 0.3553, 0.4761], ["Er", 0.811, 0.9402, 0.4383], ["O", 0.6025, 0.5777, 0.653], ["O", 0.0427, 0.1565, 0.3006], ["Al", 0.3789, 0.995, 0.6602], ["O", 0.8732, 0.3071, 0.5776], ["Al", 0.8531, 0.2668, 0.7705], ["Al", 0.035, 0.9024, 0.4342], ["Al", 0.495, 0.257, 0.6787], ["Al", 0.0875, 0.4987, 0.4903], ["Al", 0.4636, 0.3771, 0.8318], ["O", 0.6057, 0.819, 0.4439], ["Er", 0.618, 0.3594, 0.4477], ["O", 0.0383, 0.2003, 0.471], ["O", 0.165, 0.9087, 0.8402], ["O", 0.9325, 0.2543, 0.3684], ["O", 0.6025, 0.8669, 0.8252], ["O", 0.2758, 0.9295, 0.3425], ["O", 0.855, 0.414, 0.7704], ["Al", 0.7082, 0.6585, 0.7068], ["Er", 0.4724, 0.1309, 0.556], ["O", 0.6241, 0.7171, 0.7455], ["Al", 0.7097, 0.8181, 0.808], ["O", 0.5342, 0.946, 0.3434], ["O", 0.2151, 0.5579, 0.4479], ["O", 0.3846, 0.92, 0.4298], ["O", 0.381, 0.9284, 0.5324], ["O", 0.7532, 0.9618, 0.3506], ["O", 0.6681, 0.5652, 0.4513], ["Al", 0.2982, 0.4743, 0.5545], ["O", 0.1906, 0.0013, 0.4576], ["O", 0.1242, 0.4383, 0.8655], ["Al", 0.9943, 0.8536, 0.678], ["Er", 0.5621, 0.9756, 0.4745], ["Al", 0.2505, 0.7163, 0.7175], ["O", 0.0255, 0.7336, 0.6603], ["Al", 0.5736, 0.678, 0.6067], ["O", 0.8527, 0.2138, 0.7036], ["O", 0.1353, 0.4347, 0.5456], ["O", 0.3521, 0.4183, 0.5005], ["O", 0.4255, 0.6358, 0.5558], ["Al", 0.9318, 0.2331, 0.4367], ["O", 0.3743, 0.0377, 0.8997], ["O", 0.7479, 0.4277, 0.5202], ["O", 0.4006, 0.3212, 0.6823], ["O", 0.8927, 0.5422, 0.8841], ["Er", 0.1702, 0.0997, 0.3191], ["Er", 0.1977, 0.3378, 0.8131], ["O", 0.6478, 0.1737, 0.5145], ["O", 0.3024, 0.0566, 0.6145], ["O", 0.7415, 0.738, 0.3543], ["O", 0.4861, 0.0146, 0.7963], ["O", 0.4262, 0.2149, 0.8151], ["Al", 0.0539, 0.7129, 0.5883], ["O", 0.0164, 0.386, 0.2716], ["O", 0.7135, 0.8385, 0.615], ["Al", 0.1581, 0.0046, 0.58], ["Er", 0.5586, 0.774, 0.3543], ["O", 0.0972, 0.5839, 0.3541], ["O", 0.0097, 0.103, 0.7068], ["O", 0.1606, 0.6846, 0.2633], ["O", 0.2035, 0.685, 0.8692], ["Al", 0.0395, 0.5322, 0.2888], ["O", 0.1034, 0.5772, 0.7024], ["Er", 0.3876, 0.7873, 0.5908], ["Er", 0.5251, 0.617, 0.4829], ["O", 0.4284, 0.2104, 0.4825], ["O", 0.3998, 0.1019, 0.7107], ["O", 0.7716, 0.0996, 0.4421], ["Er", 0.8795, 0.9136, 0.3142], ["O", 0.8034, 0.4669, 0.4094], ["O", 0.7956, 0.0822, 0.6154], ["Er", 0.751, 0.4208, 0.3292], ["Er", 0.0819, 0.7633, 0.3278], ["O", 0.6571, 0.652, 0.552], ["Al", 0.7169, 0.9544, 0.5734], ["Al", 0.7196, 0.4262, 0.7587], ["Er", 0.7104, 0.1182, 0.3558], ["O", 0.0211, 0.9467, 0.6203], ["Er", 0.976, 0.1957, 0.5592], ["Al", 0.9572, 0.5898, 0.7049], ["O", 0.8994, 0.8248, 0.4764], ["Er", 0.2368, 0.2227, 0.4748], ["Al", 0.2213, 0.5668, 0.378], ["Al", 0.6225, 0.9989, 0.7911], ["Er", 0.2144, 0.24, 0.6488], ["O", 0.3621, 0.6764, 0.7413], ["O", 0.207, 0.4224, 0.3479], ["Er", 0.3932, 0.4942, 0.7049], ["O", 0.7702, 0.5529, 0.7113], ["O", 0.987, 0.6652, 0.7718], ["O", 0.3537, 0.716, 0.3613], ["Er", 0.7284, 0.209, 0.6416], ["O", 0.8406, 0.9861, 0.5285], ["O", 0.0457, 0.9044, 0.2941], ["O", 0.1212, 0.8584, 0.5512], ["O", 0.1667, 0.6613, 0.5912], ["Al", 0.5184, 0.774, 0.7209], ["O", 0.3254, 0.8351, 0.6658], ["O", 0.5427, 0.4498, 0.8961], ["Er", 0.8539, 0.8159, 0.5618], ["Er", 0.3232, 0.8768, 0.8439], ["O", 0.4824, 0.603, 0.2928], ["O", 0.2347, 0.8134, 0.7646], ["O", 0.8829, 0.4763, 0.6478], ["H", 0.3397, 0.2788, 0.241], ["H", 0.1713, 0.7144, 0.2269], ["H", 0.4678, 0.6122, 0.2554], ["H", 0.8386, 0.2926, 0.2771], ["H", 0.2321, 0.6251, 0.8739], ["H", 0.4622, 0.1006, 0.9005], ["H", 0.1425, 0.4435, 0.9035], ["H", 0.4761, 0.4358, 0.9206]]}, "definitions": "The barrier for holes is the channel's valence edge less the insulator's, and that for electrons is the insulator's conduction edge less the channel's. By our own rule, the glass's valence edge passes over one filled level for every 20 anions, which in oxides usually puts it 0.2 to 0.7 eV under the highest, and with nitrogen can put it further. Its conduction edge passes over up to as many empty levels that are spread over fewer than ten atoms.", "run_times": ["r²SCAN and HSE06 on the channel in our DFT code, 2 runs (3 to 12 atoms): 17 to 235 s each on 16 vCPUs (AMD EPYC, Intel Xeon).", "melt, quench and vibrations of the glass with PET-MAD, 6 runs (110 atoms): 2,322 to 3,211 s each on 4 vCPUs (AMD EPYC).", "r²SCAN relaxation of the glass in our DFT code, 6 runs (110 atoms): 105 to 1,560 s each on 16 vCPUs (AMD EPYC, Intel Xeon).", "levels of the glass in our DFT code, once with HSE06 and twice with dielectric-dependent PBE0, 6 runs (110 atoms): 203 to 401 s each on 16 vCPUs (AMD EPYC, Intel Xeon).", "melt and quench of the film with PET-MAD, 16 runs (162 atoms): 2,057 to 3,717 s each on 4 vCPUs (AMD EPYC).", "relaxation of the sheet on the film with PET-MAD and D3, 16 runs (198 atoms): 492 to 860 s each on 4 vCPUs (AMD EPYC, Intel Xeon).", "r²SCAN+rVV10 relaxation of the stack in our DFT code, 15 runs (198 atoms): 114 to 372 s each on 16 vCPUs (AMD EPYC, Intel Xeon).", "r²SCAN+rVV10 relaxation of the stack in our DFT code, with no result as it stopped with an error, 2 runs: 229 to 234 s each on 16 vCPUs (AMD EPYC)."]}